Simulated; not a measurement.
{"formula": "Li2Pd3Al", "space_group": "P-3m1", "property": "plasma frequency and Fermi velocity", "method": {"name": "r²SCAN", "program": "The DFT code and BoltzTraP2 26.3.1", "known_error": "In our tests on 28 metals, its plasma frequencies missed the measured ones by 13% in the median and were mostly too high, most of all in the magnets Fe and FeSn, at 1.7 and 2.6 times the measured."}, "notes": ["BoltzTraP2 interpolated the bands from 724 irreducible k-points. The sums over the Fermi surface are at 300 K, without spin–orbit coupling. The plasma frequency is Drude's, unscreened. All electrons are taken to have one mean free path λ, which isn't calculated. Correlations that make electrons heavier are left out."], "structure": {"cell": {"a": 4.215, "c": 5.147}, "sites": [["Li", "2d", "1/3", "2/3", 0.1587], ["Pd", "1a", 0, 0, 0], ["Pd", "2d", "1/3", "2/3", 0.6601], ["Al", "1b", 0, 0, 0.5]], "relaxed_in": "r²SCAN", "starting_structure": "a calculated one from the Open Quantum Materials Database"}, "values": {"plasma_frequency_eV": 5.39, "rms_fermi_velocity_1e5_m_per_s": 9.52, "resistivity_times_mean_free_path_1e-16_ohm_m2": 17.1, "lowest_plasma_frequency_eV": 4.95, "highest_plasma_frequency_eV": 5.6, "resistivity_times_mean_free_path_along_best_axis_1e-16_ohm_m2": 16.2, "resistivity_times_mean_free_path_along_worst_axis_1e-16_ohm_m2": 19.3}, "ground_state": {"method": "r²SCAN", "program": "dft", "energy_above_hull_meV_per_atom": 0, "magnetic_order": "none"}, "notes_on_the_results": {"notes": ["The plasma frequency is 5.60 eV in the ab plane and 4.95 along c, with a root mean square of 5.39. On their own k-mesh, these sums have 0.16 states per eV and atom at the Fermi level.", "The resistivity times λ is 16.2 × 10⁻¹⁶ Ω m² in the ab plane and 19.3 along c, with a harmonic mean of 17.1."]}, "run_times": {"this_property": ["r²SCAN single point with band energies, 4 runs (6 atoms, 800 k-points): from 6 s (bands at 101 k-points) to 21 s (bands at 320 k-points) on 4 vCPUs, summing to 43 s.", "r²SCAN single point with band energies (6 atoms, 800 k-points, bands at 724 k-points): 9 s on 16 vCPUs (Intel Xeon).", "BoltzTraP2, band interpolation and Boltzmann transport, 3 runs (6 atoms): from 6 s (3 bands, 101 irreducible k-points) to 9 s (4 bands, 724 irreducible k-points) on 4 vCPUs (AMD EPYC), summing to 22 s.", "Together these used 6.7 vCPU-minutes."]}}